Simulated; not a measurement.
{"formula": "TbMnO3", "space_group": "Pnma", "property": "relaxed structure and ground state", "method": {"name": "BLYP", "program": "our DFT code", "in_general": "The crystal is relaxed with density functional theory in our DFT code, a plane-wave PAW code, using BLYP, a GGA functional, with spin. DFT starts from a learned potential's guess (PET-MAD or PET-OMat) where that lies near the starting structure, and from the starting structure too where the guess goes far. A few collinear magnetic orders are tried wherever a moment survives, and the relaxation keeps the starting symmetry unless such an order lowers it. All this is at 0 K, for perfectly ordered crystals, without zero-point energy, spin–orbit coupling, a Hubbard U or long-range dispersion forces.", "caveats": ["Holding 4f in the core can leave false steps in formation energy against La and Lu, which keep it in the valence. We haven't measured them in BLYP. A frozen 4f shell overstates the lanthanides' contraction. In our r²SCAN tests against measured cells, insulators' volumes were typically 2% too large with Pr or Nd and 1 to 2% too small with Dy to Tm, against 0.5% too large with Y, La or Lu.", "Tb's filled 4f level can really lie above the anions' bands, and narrow the gap greatly. Tb₂O₃'s measured optical gap is 3.8 eV (quoted by Gillen et al., arXiv:1208.0503), while in our test HSE06 gave 5.1 with that shell frozen.", "Our PAW files hold the 4f electrons of Tb in the core, as those of a trivalent ion, so its 4f moments and levels are left out unless a method treats that shell by name."]}, "notes": ["Tb is calculated as trivalent, with its 4f electrons held in the core, so their moment and levels are left out. Its PAW file is pslibrary's, regenerated by Quantum ESPRESSO 7.5's atomic code with an added f projector that was set by agreement with VASP.", "Holding 4f in the core can leave false steps in formation energy against La and Lu, which keep it in the valence. We haven't measured them in BLYP. A frozen 4f shell overstates the lanthanides' contraction. In our r²SCAN tests against measured cells, insulators' volumes were typically 2% too large with Pr or Nd and 1 to 2% too small with Dy to Tm, against 0.5% too large with Y, La or Lu. Tb's filled 4f level can really lie above the anions' bands, and narrow the gap greatly. Tb₂O₃'s measured optical gap is 3.8 eV (quoted by Gillen et al., arXiv:1208.0503), while in our test HSE06 gave 5.1 with that shell frozen."], "values": {"volume_Å3_per_atom": 12.06, "density_g_per_cm3": 7.21, "formation_energy_eV_per_atom": -2.76, "band_gap_eV": 0.87, "least_direct_gap_eV": 0.98, "magnetic_order_without_4f_moments": "antiferromagnetic", "net_spin_moment_without_4f_moments_μB_per_formula_unit": 0.0, "largest_atomic_spin_moment_without_4f_moments_μB": 3.04}, "structure": {"cell": {"a": 6.05, "b": 7.42, "c": 5.373}, "sites": [["Tb", "4c", 0.0887, 0.25, 0.484], ["Mn", "4a", 0, 0, 0], ["O", "4c", 0.4627, 0.25, 0.6123], ["O", "8d", 0.1645, 0.5529, 0.7036]], "relaxed_in": "BLYP", "starting_structure": "a measured one from the Crystallography Open Database", "before_relaxation": {"space_group": "Pnma", "cell": {"a": 5.856, "b": 7.401, "c": 5.302}, "sites": [["Tb", "4c", 0.081, 0.25, 0.4836], ["Mn", "4a", 0, 0, 0], ["O", "4c", 0.4694, 0.25, 0.6083], ["O", "8d", 0.1733, 0.5523, 0.7085]]}}, "measured": ["Measured at an unlisted temperature: a = 5.856 Å, b = 7.401 Å and c = 5.302 Å (Blasco et al., Physical Review B 62, 5609, 2000; COD 1525688). The relaxed volume is 5.0% larger. In the measured cell, the relaxed fractional coordinates put every atom within 0.06 Å of its measured place."], "notes_on_the_results": {"notes": ["Relaxed TbMnO₃: space group Pnma, 20 atoms in the primitive cell, 12.06 Å³ per atom, 7.21 g/cm³", "Neighbours: Tb has 8 O at 2.30 to 2.58 Å [1 more O at 3.29 Å]. Mn has 6 O (2 at 1.92, 2 at 1.96 and 2 at 2.34 Å) [MnO₆ octahedron, uneven bonds, angles 85 to 95°]. O1 has 2 Mn at 1.96 Å (142° apart) and 2 Tb at 2.30 and 2.36 Å. O2 has 2 Mn at 1.92 and 2.34 Å and 3 Tb (1 at 2.35 and 2 at 2.58 Å). The shortest Tb–Mn distance is 3.10 Å, Mn–Mn 3.71 Å and Tb–Tb 3.87 Å.", "Formation energy: −2.760 eV per atom, from hcp Tb (space group P6_3/mmc), α-Mn (space group I-43m, taken as ferrimagnetic, unlike the real metal) and O₂ molecules.", "Magnetism: antiferromagnetic, with no net moment. Spins are opposed in all of the Mn–Mn pairs at 3.71 Å and in half at 4.05 Å. The spins form (120) layers 1.6 Å apart, two up and two down. The pairs that O bridges at over 140° are Mn–O–Mn at 3.71 Å (142°), all opposed; and Mn–O–Mn at 4.05 Å (144°), half opposed. The moments within atomic spheres, whose radii are about 0.4 of each atom's shortest bond and so grow with it, are Mn ±3.04; O2 ±0.07 and 0.00 μB. Tb's 4f moment is left out, since its 4f electrons are held in the core.", "This is the lowest state found from 17 collinear starts. On the structure relaxed from parallel spins, rougher runs with fewer k-points give the states these energies in meV per Mn, by the share of Mn–Mn pairs that are opposed: this order (all at 3.73 Å, half at 4.04 Å, none at 5.39 Å and all at 6.02 Å), −33; all at 3.73 Å, half at 4.04 Å, all at 5.39 Å and none at 6.02 Å, −30; all at 3.73 Å, all at 4.04 Å, none at 5.39 Å and none at 6.02 Å, −28; half at 3.73 Å, half at 4.04 Å, none at 5.39 Å and all at 6.02 Å, −26; parallel, 0. With each relaxed and with the full k-points, this state lies 42 meV per Mn below parallel spins. The list leaves out further states, from −26 up.", "This order shifts atoms by up to 0.06 Å, which is averaged out in the structure above. Before that averaging, Mn has 6 O (4 at 1.92 to 1.96 and 2 at 2.28 to 2.40 Å).", "Band gap (BLYP): 0.87 eV, indirect. The least direct gap is 0.98 eV. That is in the zone of the magnetic cell, which is twice as large as the crystal's primitive cell and folds its bands."]}, "run_times": {"this_calculation": ["Our DFT code, BLYP single point, 19 runs (spin-polarised): from 16 s (20 atoms, 54 k-points, light settings) to 1.8 min (40 atoms, 24 k-points, light settings) on 4 vCPUs, summing to 13 min.", "Our DFT code, BLYP single point, 7 runs (spin-polarised): from 7 s (40 atoms, 24 k-points, light settings) to 64 s (40 atoms, 80 k-points) on 16 vCPUs, summing to 2.6 min.", "Our DFT code, BLYP relaxation, 3 runs (spin-polarised): from 36 s (20 atoms, 72 k-points, 7 steps) to 85 s (40 atoms, 40 k-points, 8 steps) on 16 vCPUs (AMD EPYC), summing to 3.2 min.", "Our DFT code, BLYP single point with band energies, 3 runs (40 atoms, 80 k-points, spin-polarised): from 70 s (bands at 15 k-points) to 3.2 min (bands at 86 k-points) on 16 vCPUs (Intel Xeon), summing to 5.8 min.", "Together these used 4.0 vCPU-hours."]}}